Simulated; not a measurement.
{"formula": "Sr2AlVO6", "space_group": "Fm-3m", "property": "infrared spectrum", "method": {"name": "r²SCAN, from the harmonic vibrations at Γ and the Born charges", "program": "dft", "known_error": "In our tests of r²SCAN on 200 measured infrared and Raman lines of 41 crystals, half of the frequencies were within 1.6% and nine in ten within 7%, soft ones worst, but no intensity was compared with a measurement."}, "notes": ["By symmetry, the optical modes are A1g + Eg + 2T2g, seen in Raman spectra alone; 4T1u, seen in infrared spectra alone; and T1g + T2u, seen in neither.", "Only a few kinds of bond are examined in naming a mode's motion, so it may also stretch others.", "The lines are at their harmonic, transverse frequencies. Stability away from Γ wasn't calculated. Intensities are areas, averaged over directions and for a mole of the formula as it's written. A relative one has the largest as 100, and is null where symmetry forbids the line. Only the main shares of the kinetic energy are given.", "The remaining notes are on the crystal's structure and ground state.", "The gap in r²SCAN is typically 20 to 30% too narrow, by our tests."], "structure": {"cell": {"a": 7.591}, "sites": [["Sr", "8c", 0.25, 0.25, 0.25], ["Al", "4a", 0, 0, 0], ["V", "4b", 0.5, 0.5, 0.5], ["O", "24e", 0.252, 0, 0]], "relaxed_in": "r²SCAN", "starting_structure": "a calculated one from the Open Quantum Materials Database"}, "values": {"infrared_active_lines": 4, "strongest_line_cm-1": 273, "its_intensity_km_per_mol": 10946, "total_intensity_km_per_mol": 15198, "highest_polar_longitudinal_frequency_cm-1": 748, "lines": [{"frequency_cm-1": 131, "symmetry": "T1g", "relative_intensity": null, "raman_active": false, "kinetic_energy": "O 100%"}, {"frequency_cm-1": 161, "symmetry": "T2g", "relative_intensity": null, "raman_active": true, "kinetic_energy": "Sr 100%"}, {"frequency_cm-1": 185, "symmetry": "T1u", "relative_intensity": 23, "raman_active": false, "kinetic_energy": "Sr 48%, O 42%"}, {"frequency_cm-1": 273, "symmetry": "T1u", "relative_intensity": 100, "raman_active": false, "kinetic_energy": "V 38%, O 30%, Al 29%"}, {"frequency_cm-1": 313, "symmetry": "T2u", "relative_intensity": null, "raman_active": false, "kinetic_energy": "O 100%"}, {"frequency_cm-1": 428, "symmetry": "Eg", "relative_intensity": null, "raman_active": true, "kinetic_energy": "O 100%", "motion": "stretches V–O and Al–O"}, {"frequency_cm-1": 460, "symmetry": "T1u", "relative_intensity": 0, "raman_active": false, "kinetic_energy": "Al 60%, V 38%", "motion": "stretches Al–O"}, {"frequency_cm-1": 493, "symmetry": "T2g", "relative_intensity": null, "raman_active": true, "kinetic_energy": "O 100%"}, {"frequency_cm-1": 605, "symmetry": "T1u", "relative_intensity": 15, "raman_active": false, "kinetic_energy": "O 99%", "motion": "stretches V–O"}, {"frequency_cm-1": 813, "symmetry": "A1g", "relative_intensity": null, "raman_active": true, "kinetic_energy": "O 100%", "motion": "stretches V–O and Al–O"}]}, "ground_state": {"method": "r²SCAN", "program": "dft", "energy_above_hull_meV_per_atom": 78, "magnetic_order": "none"}, "notes_on_the_results": {"notes": ["The Born charges, as means over directions and each element's atoms, are 2.55 for Sr, 4.67 for Al, 6.85 for V and −2.77 for O. A line's dipole needn't follow from the mean Born charges, since their principal values run from −4.30 to −2.00 for O. A flat surface's strongest phonon polariton, at which the permittivity is −1, lies at 712 cm⁻¹, and most of its motion is that of lines of higher frequency than the one at 273 cm⁻¹."]}, "run_times": {"this_property": ["r²SCAN DFPT Γ-point phonons, permittivity and Born charges with their ground state (10 atoms, 5×5×5 k-mesh, further k-points of its own for the field's response): 48 s on 4 vCPUs (Intel Xeon)."]}}